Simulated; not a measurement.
{"formula": "LuV0.75Rh0.25O3", "space_group": "Pnma", "property": "random alloy", "of": {"alloy": "LuV1-xRhxO3", "x": 0.25}, "method": {"name": "r²SCAN+U (U = 1 eV on V) on a special quasirandom cell of 80 atoms, at 0 K and without the entropy of mixing; the gap is HSE06's without spin–orbit coupling, from that cell's highest filled level to its lowest empty one", "program": "The DFT code, and icet 4.0 for the arrangement", "known_error": "In our tests on seven magnetic oxides of Ti or V, HSE06's gap was 0.9 to 2.2 eV wider than the measured one."}, "notes": ["The gap is that of one small arrangement, whose outermost levels may lie on a few atoms, so it can differ in a larger cell.", "In our tests two codes' mixing energies differed by up to 1.3 meV per atom, which here would be 0.03 eV in the interaction parameter.", "r²SCAN+U can choose the wrong magnetic order for an end member, or give one to a crystal that really has none.", "The cell holds only 4 Rh atoms, so it is a rough stand-in for a random alloy.", "The distances are means over each shared site's 6 nearest atoms.", "The formation energy is relative to hcp Lu (ferromagnetic in r²SCAN, unlike the real metal; the moments lower that metal by about 25 meV per Lu atom), V's fitted energy, fcc Rh and O₂'s fitted energy."], "values": {"band_gap_eV": 2.51, "mixing_energy_meV_per_atom": 0.2, "interaction_parameter_eV_per_shared_site": 0.005, "formation_energy_eV_per_atom": -3.065, "net_spin_moment_μB_per_atom": 0.3, "mean_sizes_of_spin_moments_in_atomic_spheres_μB": {"V": 1.5, "Rh": 0.07}, "density_g_per_cm3": 8.69, "volume_Å3_per_atom": 10.97, "volume_above_vegards_law_percent": 0.0, "mean_nearest_neighbour_distances_Å": {"V–O": 2.01, "Rh–O": 2.05}}, "structure": {"cell": {"a": 5.646, "b": 7.49, "c": 5.188}, "sites": [["Lu", "4c", 0.0757, 0.25, 0.4764], [{"V": 0.75, "Rh": 0.25}, "4a", 0, 0, 0], ["O", "4c", 0.4477, 0.25, 0.6279], ["O", "8d", 0.1875, 0.5623, 0.6872]], "relaxed_in": "r²SCAN+U", "starting_structure": "one between the relaxed LuVO3 and LuRhO3, both begun in the structure of LuVO3, which is a calculated one from the Materials Project"}, "ground_state": {"method": "r²SCAN+U", "program": "dft", "energy_above_hull_meV_per_atom": 78}, "notes_on_the_results": {"notes": ["By a learned potential, LuRhO3 would distort in this structure and gain 1 meV per atom. Its energy and volume leave that out, while the alloy's cell was free to distort, so the mixing energy may be too low, and the departure from Vegard's law may be the distortion's.", "Among measured and predicted phases the hull is of LuVO4 (I4_1/amd), LuVO3 (Pnma), Lu2O3 (Ia-3) and Rh, and lies 78 meV per atom below the end members in this structure, from which the mixing energy is taken.", "The cell's spins were started in the ferromagnetic order that was found for LuVO3, with its ions' orbitals filled as in the end members. No other start was tried, so a lower state may exist, and a real alloy's spins may be disordered. The mixing energy is taken from each end member's own lowest state, which for LuRhO3 has no moments.", "The structure is the supercell's average, in LuVO3's symmetry, and the atoms lie up to 0.09 Å from its sites. A learned potential took the relaxation's first steps, and DFT finished it."]}, "run_times": {"this_property": ["r²SCAN+U single point, 14 runs (20 atoms): from 8 s (24 k-points, spin-polarised, light settings) to 52 s (180 k-points, spin-polarised) on 4 vCPUs, summing to 6.1 min.", "r²SCAN+U single point, 17 runs (spin-polarised): from 15 s (20 atoms, 54 k-points, light settings) to 63 s (40 atoms, 96 k-points) on 16 vCPUs (AMD EPYC), summing to 8.3 min.", "r²SCAN+U search for the lowest filling of the orbitals, 2 runs (20 atoms, 18 k-points, spin-polarised, light settings): 2.2 to 14 min each on 4 vCPUs (Intel Xeon).", "r²SCAN+U relaxation (20 atoms, 90 k-points, spin-polarised, 9 steps): 2.0 min on 4 vCPUs (AMD EPYC 9R45).", "r²SCAN+U relaxation, 2 runs (spin-polarised, 4 steps): 45 s (20 atoms, 192 k-points) and 65 s (40 atoms, 3×3×3 k-mesh) on 16 vCPUs (AMD EPYC).", "r²SCAN+U single point with band energies, 3 runs (20 atoms, 192 k-points, spin-polarised): from 30 s (bands at 7 k-points) to 2.5 min (bands at 74 k-points) on 4 vCPUs, summing to 4.3 min.", "The learned potential PET-MAD, first guess at the structure, which DFT may not use (20 atoms): 10 s on 4 vCPUs (Intel Xeon).", "r²SCAN single point, 2 runs (20 atoms): 23 s (54 k-points, spin-polarised) and 23 s (180 k-points) on 4 vCPUs (AMD EPYC).", "r²SCAN relaxation (20 atoms, 54 k-points, 5 steps): 10 s on 16 vCPUs (AMD EPYC).", "r²SCAN single point with band energies (20 atoms, 180 k-points, bands at 72 k-points): 14 s on 16 vCPUs (AMD EPYC).", "r²SCAN single point with band energies (20 atoms, 180 k-points, bands at 8 k-points): 25 s on 4 vCPUs (AMD EPYC).", "The learned potential PET-OMat, relaxations of the shaken end members, with the choice of their supercell (80 atoms): 55 s on 4 vCPUs (Intel Xeon).", "icet and the learned potential PET-OMat, search for a special quasirandom structure, and its relaxation to start DFT from (80 atoms): 46 s on 4 vCPUs (Intel Xeon).", "r²SCAN+U relaxation (80 atoms, 3×3×3 k-mesh, spin-polarised, 6 steps): 15 min on 16 vCPUs (AMD EPYC).", "r²SCAN+U single point (80 atoms, 48 k-points, spin-polarised): 8.2 min on 16 vCPUs (AMD EPYC).", "r²SCAN+U single point with band energies, 3 runs (80 atoms, 48 k-points, spin-polarised): from 9.1 min (bands at 15 k-points) to 12 min (bands at 37 k-points) on 16 vCPUs (AMD EPYC), summing to 32 min.", "HSE06 single point with band energies (80 atoms, 8 k-points, bands at 3 k-points, spin-polarised): 9.9 min on 32 vCPUs (AMD EPYC).", "Together these used 25 vCPU-hours.", "Its runs, timed or not, include those on its pure end members."]}}